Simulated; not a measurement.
{"formula": "Ca2GaF7", "space_group": "Pnma", "property": "relaxed structure and formation energy", "method": {"name": "r²SCAN", "program": "dft", "known_error": "On oxides and halides in our tests, it missed measured formation enthalpies by 0.07 eV per atom and volumes by 1% on average. Its competing phases and elements may have used any of our builds. Put on one zero, their energies agreed within 0.13 meV per atom in nine of ten, but about one magnetic run in fifty ended in another state."}, "notes": ["A learned potential took the relaxation's first steps, and DFT finished it. No distortion of lower symmetry was looked for, except any that an order of spins or orbitals brings, so the crystal may be unstable against one.", "The hull is built from a list of measured and predicted phases of these elements, in the same method. Most of those were relaxed by a learned potential and then loosely by DFT, which in a few left the potential's cell as it was.", "A label such as Ca1 counts that element's sites, in the structure's order.", "The formation energy is relative to fcc Ca, α-Ga and F₂ molecules.", "Our list of phases has no other structure of this formula, so none was compared.", "The gap of a halide in r²SCAN is typically 25 to 35% too narrow, by our tests."], "values": {"formation_energy_eV_per_atom": -3.71, "energy_above_hull_meV_per_atom": 1, "cohesive_energy_eV_per_atom": 5.03, "band_gap_eV": 7.4, "gap_is_direct": true, "least_direct_gap_eV": 7.4, "density_g_per_cm3": 3.53, "volume_Å3_per_atom": 13.31, "magnetic_order": "none", "dimensions_of_bonding": 3, "is_polar": false, "nearest_neighbours_Å": {"Ga–F": 1.86, "Ca–F": 2.24}, "neighbours": {"Ca1": "7 F at 2.26 to 2.37 Å [CaF₇ pentagonal bipyramid]", "Ca2": "8 F (7 at 2.24 to 2.42 and 1 at 3.07 Å) [distorted CaF₈ triangular dodecahedron]", "Ga": "6 F (1 at 1.86, 3 at 1.89 and 2 at 1.90 Å) [GaF₆ octahedron, angles 84 to 95°]", "F1, F4 and F5": "1 Ga at 1.89 to 1.90 Å and 2 Ca at 2.30 to 2.42 Å", "F2": "1 Ga at 1.86 Å and 2 Ca at 2.24 and 3.07 Å", "F3": "3 Ca (1 at 2.26, 1 at 2.28 and 1 at 2.32 Å)"}, "shortest_distances_of_other_pairs_Å": {"Ca–Ga": 3.28, "Ca–Ca": 3.67}, "lowest_mixture_of_other_formulas": [{"formula": "CaGaF5", "space_group": "C2/c", "share_of_atoms": 0.7, "formation_energy_eV_per_atom": -3.481, "structure_is_by_analogy": true}, {"formula": "CaF2", "space_group": "Fm-3m", "share_of_atoms": 0.3, "formation_energy_eV_per_atom": -4.245, "structure_is_from": "the Materials Project"}], "energy_above_that_mixture_meV_per_atom": 1}, "structure": {"cell": {"a": 7.782, "b": 7.072, "c": 9.676}, "sites": [["Ca", "4c", 0.1196, 0.25, 0.2429], ["Ca", "4c", 0.3088, 0.25, 0.896], ["Ga", "4c", 0.3161, 0.25, 0.5567], ["F", "4c", 0.0435, 0.25, 0.0118], ["F", "4c", 0.0949, 0.25, 0.6289], ["F", "4c", 0.3765, 0.25, 0.1293], ["F", "8d", 0.1238, 0.5675, 0.1909], ["F", "8d", 0.2484, 0.5698, 0.9203]], "relaxed_in": "r²SCAN", "before_relaxation": {"source": "a guess, made by putting other elements into another crystal's structure, and relaxing or resizing it with learned potentials", "space_group": "Pnma", "cell": {"a": 7.785, "b": 7.076, "c": 9.674}, "sites": [["Ca", "4c", 0.116, 0.25, 0.2437], ["Ca", "4c", 0.3075, 0.25, 0.8949], ["Ga", "4c", 0.3155, 0.25, 0.5567], ["F", "4c", 0.0431, 0.25, 0.0113], ["F", "4c", 0.0944, 0.25, 0.6297], ["F", "4c", 0.3732, 0.25, 0.1284], ["F", "8d", 0.1242, 0.5674, 0.1911], ["F", "8d", 0.2491, 0.5701, 0.92]]}}, "notes_on_the_results": {"notes": ["Through its 7 F, Ca1 shares edges with 3 Ca and 1 Ga, and corners with 3 Ca and 3 Ga. Through its 8 F, Ca2 shares a face with 1 Ga, edges with 3 Ca, and corners with 3 Ca and 4 Ga. Through its 6 F, Ga shares a face with 1 Ca, an edge with 1 Ca, and corners with 7 Ca.", "The relaxed crystal is itself among the listed phases, one built by analogy with a form of Ca₂AlF₇.", "No moments survive from a start with parallel spins.", "The band gap is direct, at Γ."]}, "run_times": {"relaxation_and_ground_state": ["The learned potential PET-MAD, first guess at the structure, which DFT may not use (40 atoms): 11 s on 4 vCPUs (Intel Xeon).", "r²SCAN single point, 2 runs (40 atoms): 14 s (24 k-points, spin-polarised) and 14 s (72 k-points) on 16 vCPUs (AMD EPYC).", "r²SCAN relaxation (40 atoms, 24 k-points, 4 steps): 15 s on 16 vCPUs (AMD EPYC).", "r²SCAN single point with band energies, 2 runs (40 atoms, 24 k-points): 12 s (bands at 4 k-points) and 23 s (bands at 42 k-points) on 16 vCPUs (AMD EPYC).", "Together these used 22 vCPU-minutes."]}}